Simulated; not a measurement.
{"property": "core-level binding energies and their shifts (XPS)", "surface": "bare Cu(100)", "species": "Hacac (acetylacetone (enol)), adsorbed whole. 3 of its C are each bonded to 1 Cu of the surface; 2 of its O are each bonded to 1 Cu of the surface.", "structure_from": "r²SCAN+rVV10 in our DFT code relaxed it, after a search with a learned potential. It's the lowest structure found in which the adsorbate stays whole, and its reactions, which may lead lower, weren't searched for. In that functional it lies at -0.95 eV from the clean slab and the free adsorbate.", "series": ["Core levels after adsorption of Hacac on bare Cu, changing the face"], "slab": "The slab was cut from the bulk crystal, with 4 atomic layers. The lowest 2 are held at the bulk's places. Here its cell has 64 Cu, 5 C, 2 O and 8 H in all, on 1.01 nm², which makes 0.99 of the added species per nm².", "definition": "A binding energy is the energy that takes one electron out of that atom's core shell, with the other electrons relaxed and the nuclei held, as in the main line of an X-ray photoelectron spectrum (XPS). It counts from the Fermi level. For a shift from a gas, the clean face's work function is added. A shift is this line less the other, so that a positive one is a higher binding energy. Its initial-state part is the change in the depth of the shell's Kohn–Sham level without a hole, and its final-state part is the rest, which is negative where the hole is better screened. Satellites, multiplets and vibrations are left out.", "method": "Plane-wave PAW DFT in VASP 6.6.1, in r²SCAN, RPBE and PBEsol, all on that one structure, with a cutoff of 450 eV, real-space projectors, Gaussian smearing of 0.15 eV, a shifted 4×4 mesh, and the Coulomb kernel cut off across the vacuum. The PAW files are Cu, C, O and H. Each energy is the difference of two self-consistent total energies, with and without the hole (ΔSCF). The hole is spherical and has no spin, and the rest of the core is frozen. The runs have no spin. The electron goes to the Fermi level. Our own classical correction, for a charge and its mirror image with the calculated dipole, takes out the repulsion of the hole's periodic images. Charges are Bader's, from critic2, and count the hole's own. They're only a rough guide to a shift, since a hole makes its atom's basin swell, and the border between two atoms of one element moves easily. So a species' gain of Bader electrons overstates what the hole draws from the slab, most of all where its atom is bonded to the surface. A bond here is a distance within about 0.4 Å of the sum of two covalent radii.", "scale": "The calculation gives only differences, so each functional is made to match one measured line of each element, which no shift depends on: O 1s at 539.9 eV in H2O gas (as given by Ozaki et al., 2016); C 1s at 290.84 eV in CH4 gas (as given by Wang and Chong, 2025); Cu 2p3/2 at 932.7 eV from the Fermi level in copper (as given by the X-Ray Data Booklet).", "known_errors": "Our lab check was on faces of metals, clean and with atoms or small molecules. r²SCAN missed 19 measured shifts of the substrate's own top atoms by 0.07 eV on average, or 20% of their mean size (RPBE by 0.06 eV and PBEsol by 0.06 eV), and by 0.1 at most, and had the right sign in 15 of the 15 of 0.2 eV or more. It missed 34 binding energies by 0.20 eV on average, or 0.05% (RPBE by 0.26 eV and PBEsol by 0.27 eV), and by 0.7 at most. In a change of those from one species or surface to another it missed by 0.29 eV, or 23% of the changes' mean size. That met our own marks. It had no case like this one, with such a species on this sort of substrate, so these values' errors may be larger. On the molecules by which we chose the PAW files, r²SCAN's shifts differed on average from those of all-electron PySCF, whose whole core relaxes, by 0.03 eV for O (2%; 8 molecules; 0.05 eV in the final-state part alone), 0.05 eV for C (1%; 10 molecules; 0.03 eV in the final-state part alone) and 0.09 eV for Cu (16%; 3 molecules; 0.10 eV in the final-state part alone). In tests on Al, Cu or Ru, a line moved by 0.02 eV on average and 0.07 at most with the holes twice as far apart, at the same coverage (6 holes, in PBEsol); by 0.01 eV on average and 0.02 at most with a finer k-mesh (6 holes, in PBEsol); by 0.04 eV on average and 0.14 at most with a cutoff of 600 eV and exact projectors (6 holes, in r²SCAN). At the top of a tall species the holes' distance moved one by 0.11 eV. No thicker slab of a metal was tested. No shift of a surface species from a free molecule was checked against measurements, and such a one also has the error of the face's vacuum level. The lines are for this coverage, and include the field of the species in the other cells. In three PBEsol tests outside metals, a quarter of the coverage moved a line by 0.14 to 0.37 eV, or 14 to 27% of the species' change to the vacuum level. A line also depends on its structure: bonds 0.02 Å shorter moved one molecule's Hf 4f by 0.22 eV.", "substrate": {"about": "Its own lines are of a hole in a supercell of 64 atoms of the bulk crystal, at the slab's calculated lattice. The scales' crystals have lattices of their own, so even a pure metal's line can differ a little from the one that sets its scale.", "binding_energy_eV": {"Cu 2p3/2": {"r²SCAN": 932.8, "RPBE": 932.81, "PBEsol": 932.81}}, "clean_face's_work_function_eV": {"r²SCAN": 4.59, "RPBE": 4.37, "PBEsol": 4.68}, "work_function_with_the_species_in_r²SCAN_eV": 3.95}, "lines": [{"line": "O 1s", "atom": "O1", "which_is": "O in Hacac, bonded to C, and to Cu of the surface", "atoms_like_it_with_itself": 1, "bond_lengths_ang": {"C": [1.32], "surface Cu": [2.0]}, "hydrogen_bonds": ["accepted from O, 1.59 Å from the H"], "height_over_the_clean_face's_outermost_heavy_atom_ang": 2.0, "binding_energy_eV": {"r²SCAN": 530.76, "RPBE": 530.75, "PBEsol": 530.9}, "shifts": [{"from": "free Hacac's O bonded to C", "eV": {"r²SCAN": -1.87, "RPBE": -2.01, "PBEsol": -1.75}, "initial-state_part_in_r²SCAN_eV": 1.04, "final-state_part_in_r²SCAN_eV": -2.91}], "in_r²SCAN": {"bader_charge_without_and_with_the_hole_e": [-1.2, -0.75], "species'_gain_of_bader_electrons_with_the_hole": 0.73, "correction_for_the_hole's_images_already_included_eV": -0.01}}, {"line": "C 1s", "atom": "C2", "which_is": "C in Hacac, bonded to O and 2 C, and to Cu of the surface", "atoms_like_it_with_itself": 2, "bond_lengths_ang": {"O": [1.42], "C": [1.45, 1.51], "surface Cu": [2.06]}, "height_over_the_clean_face's_outermost_heavy_atom_ang": 2.0, "binding_energy_eV": {"r²SCAN": 285.0, "RPBE": 285.04, "PBEsol": 285.21}, "shifts": [{"from": "free Hacac's C bonded to O and 2 C (the mean of 2 such atoms, at 292.87 eV in r²SCAN)", "eV": {"r²SCAN": -3.28, "RPBE": -3.22, "PBEsol": -2.96}, "initial-state_part_in_r²SCAN_eV": 0.5, "final-state_part_in_r²SCAN_eV": -3.78}], "in_r²SCAN": {"bader_charge_without_and_with_the_hole_e": [0.35, -0.61], "species'_gain_of_bader_electrons_with_the_hole": 0.94, "range_of_the_like_atoms'_initial-state_shifts_from_this_one_eV": [0.0, 0.21], "correction_for_the_hole's_images_already_included_eV": 0.0}}, {"line": "O 1s", "atom": "O3", "which_is": "O in Hacac, bonded to H and C, and to Cu of the surface", "atoms_like_it_with_itself": 1, "bond_lengths_ang": {"H": [1.01], "C": [1.42], "surface Cu": [2.1]}, "hydrogen_bonds": ["donated to O, 1.59 Å from the H"], "height_over_the_clean_face's_outermost_heavy_atom_ang": 2.1, "binding_energy_eV": {"r²SCAN": 532.14, "RPBE": 532.15, "PBEsol": 532.22}, "shifts": [{"from": "free Hacac's O bonded to H and C", "eV": {"r²SCAN": -1.96, "RPBE": -2.05, "PBEsol": -1.82}, "initial-state_part_in_r²SCAN_eV": 0.94, "final-state_part_in_r²SCAN_eV": -2.9}], "in_r²SCAN": {"bader_charge_without_and_with_the_hole_e": [-1.22, -0.79], "species'_gain_of_bader_electrons_with_the_hole": 0.72, "correction_for_the_hole's_images_already_included_eV": -0.01}}, {"line": "C 1s", "atom": "C4", "which_is": "C in Hacac, bonded to H and 2 C, and to Cu of the surface", "atoms_like_it_with_itself": 1, "bond_lengths_ang": {"H": [1.08], "C": [1.41, 1.45], "surface Cu": [2.23]}, "height_over_the_clean_face's_outermost_heavy_atom_ang": 2.2, "binding_energy_eV": {"r²SCAN": 284.14, "RPBE": 284.14, "PBEsol": 284.24}, "shifts": [{"from": "free Hacac's C bonded to H and 2 C", "eV": {"r²SCAN": -1.42, "RPBE": -1.54, "PBEsol": -1.32}, "initial-state_part_in_r²SCAN_eV": 1.51, "final-state_part_in_r²SCAN_eV": -2.93}], "in_r²SCAN": {"bader_charge_without_and_with_the_hole_e": [-0.21, -1.26], "species'_gain_of_bader_electrons_with_the_hole": 0.78, "correction_for_the_hole's_images_already_included_eV": -0.01}}, {"line": "C 1s", "atom": "C5", "which_is": "C in Hacac, bonded to 3 H and C", "atoms_like_it_with_itself": 2, "bond_lengths_ang": {"H": [1.09, 1.09, 1.1], "C": [1.51]}, "height_over_the_clean_face's_outermost_heavy_atom_ang": 2.9, "binding_energy_eV": {"r²SCAN": 284.65, "RPBE": 284.67, "PBEsol": 284.62}, "shifts": [{"from": "free Hacac's C bonded to 3 H and C (the one at 291.21 eV in r²SCAN, 1.49 Å from its heavy neighbour)", "eV": {"r²SCAN": -1.97, "RPBE": -2.07, "PBEsol": -1.89}, "initial-state_part_in_r²SCAN_eV": 0.49, "final-state_part_in_r²SCAN_eV": -2.46}], "in_r²SCAN": {"bader_charge_without_and_with_the_hole_e": [0.01, -1.13], "species'_gain_of_bader_electrons_with_the_hole": 0.65, "range_of_the_like_atoms'_initial-state_shifts_from_this_one_eV": [0.0, 0.06], "correction_for_the_hole's_images_already_included_eV": -0.05}}, {"line": "Cu 2p3/2", "atom": "Cu6", "which_is": "surface Cu bonded to 8 Cu, and to 2 C of the species", "atoms_like_it_with_itself": 1, "bond_lengths_ang": {"Cu": "2.48 to 2.68", "species C": [2.23, 2.37]}, "height_over_the_clean_face's_outermost_heavy_atom_ang": 0.1, "binding_energy_eV": {"r²SCAN": 932.69, "RPBE": 932.68, "PBEsol": 932.68}, "shifts": [{"from": "the substrate's own line", "eV": {"r²SCAN": -0.11, "RPBE": -0.13, "PBEsol": -0.13}, "initial-state_part_in_r²SCAN_eV": -0.23, "final-state_part_in_r²SCAN_eV": 0.12}], "in_r²SCAN": {"bader_charge_without_and_with_the_hole_e": [0.12, 0.61], "correction_for_the_hole's_images_already_included_eV": 0.0}}, {"line": "Cu 2p3/2", "atom": "Cu7", "which_is": "surface Cu bonded to 8 Cu, and to C of the species", "atoms_like_it_with_itself": 1, "bond_lengths_ang": {"Cu": "2.51 to 2.58", "species C": [2.06]}, "height_over_the_clean_face's_outermost_heavy_atom_ang": 0.1, "binding_energy_eV": {"r²SCAN": 932.82, "RPBE": 932.81, "PBEsol": 932.82}, "shifts": [{"from": "the substrate's own line", "eV": {"r²SCAN": 0.01, "RPBE": 0.0, "PBEsol": 0.01}, "initial-state_part_in_r²SCAN_eV": 0.14, "final-state_part_in_r²SCAN_eV": -0.13}], "in_r²SCAN": {"bader_charge_without_and_with_the_hole_e": [0.1, 0.57], "correction_for_the_hole's_images_already_included_eV": 0.0}}, {"line": "Cu 2p3/2", "atom": "Cu8", "which_is": "surface Cu bonded to 8 Cu, and to O of the species", "atoms_like_it_with_itself": 2, "bond_lengths_ang": {"Cu": "2.48 to 2.67", "species O": [2.1]}, "height_over_the_clean_face's_outermost_heavy_atom_ang": 0.1, "binding_energy_eV": {"r²SCAN": 932.36, "RPBE": 932.37, "PBEsol": 932.38}, "shifts": [{"from": "the substrate's own line", "eV": {"r²SCAN": -0.44, "RPBE": -0.44, "PBEsol": -0.43}, "initial-state_part_in_r²SCAN_eV": -0.58, "final-state_part_in_r²SCAN_eV": 0.14}], "in_r²SCAN": {"bader_charge_without_and_with_the_hole_e": [0.18, 0.67], "range_of_the_like_atoms'_initial-state_shifts_from_this_one_eV": [0.0, 0.05], "correction_for_the_hole's_images_already_included_eV": 0.0}}], "agreement_of_the_functionals": {"shifts_whose_sign_they_agree_on": 7, "shifts_whose_sign_they_disagree_on": 0, "other_shifts_within_0.1_eV_of_zero_in_one_or_more": 1, "their_mean_span": "0.16 eV, or 11% of the shifts' mean size"}, "clean_face's_top_atoms'_binding_energies_in_r²SCAN_eV": ["Cu bonded to 8 Cu, 0.0 Å deep: 932.43", "Cu bonded to 12 Cu, 1.7 Å deep: 932.76"], "structure": {"about": "In Å, with z along the outward normal. The atoms with lines are numbered, and the rest of the species and the slab's nearest atoms follow.", "cell_ang": [[10.07, 0.0, 0.0], [0.0, 10.07, 0.0], [0.0, 0.0, 20.0]], "atoms": ["O1 0.00 0.00 0.00", "C2 -1.61 -2.42 -0.02", "O3 -0.20 -2.52 0.04", "C4 -2.12 -1.06 0.14", "C5 -2.25 -3.49 0.82", "Cu6 -2.26 -0.20 -1.91", "Cu7 -2.23 -2.75 -1.95", "Cu8 0.35 -2.80 -1.96", "C -1.79 1.35 0.83", "C -1.29 0.07 0.23", "H -1.39 2.22 0.29", "H -1.41 1.42 1.86", "H -2.88 1.41 0.85", "H -3.15 -0.97 0.47", "H -1.88 -4.48 0.53", "H -2.00 -3.33 1.88", "H -3.34 -3.48 0.71", "H 0.14 -1.58 0.13", "Cu 0.42 -0.13 -1.95", "Cu 1.58 -3.97 -3.77", "Cu 0.33 -5.28 -2.07", "Cu -4.73 -0.21 -2.07", "Cu -0.93 -3.96 -3.78", "Cu -2.20 2.34 -2.07", "Cu -3.43 1.03 -3.77", "Cu -3.44 -3.97 -3.78", "Cu -2.18 -5.25 -2.08", "Cu 2.86 -2.73 -2.06", "Cu -4.73 -2.73 -2.08", "Cu -3.42 -1.47 -3.78", "Cu 1.56 -1.46 -3.75", "Cu -0.92 -1.45 -3.73", "Cu -0.93 1.02 -3.75", "Cu 0.35 -7.72 -2.07", "Cu 2.85 -5.24 -2.05", "Cu -4.71 2.31 -2.05", "Cu -4.71 -5.25 -2.05", "Cu -7.18 -0.21 -2.06"]}, "run_times": ["the ground state of a slab in VASP, in PBEsol and then RPBE and then r²SCAN (79 atoms): 1,947 s on 16 vCPUs (AMD EPYC).", "a core hole of a slab in VASP, in PBEsol and then RPBE and then r²SCAN, 8 runs (79 atoms): 1,332 to 2,444 s each on 16 vCPUs (AMD EPYC, Intel Xeon)."]}